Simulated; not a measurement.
{"formula": "La2AgZn3Sn4", "space_group": "P-4m2", "property": "electric field gradients and quadrupole couplings", "method": {"name": "r²SCAN", "program": "dft", "known_error": "In our tests on 74 crystals, 83 quadrupole couplings of various elements lay typically 10% from the measured ones, and within 25% four times in five, though small ones can be far off."}, "notes": ["The gradients are for atoms at rest. Vzz is the tensor's principal value of largest size. A coupling is the size of eQVzz/h, for the isotope's tabulated quadrupole moment Q (Stone, IAEA, INDC(NDS)-0833, 2021). A site's number counts its element's sites in the structure's order.", "Spin–orbit coupling is left out, which can move the gradients at and beside Sn. In our tests it moved some heavy elements' by next to nothing, and Bi's in Bi₂Se₃ by over half."], "values": {"sites": {"La": {"Vzz_1e21_V_per_m2": 3.3, "asymmetry": 0.49, "Vzz_axis": "along c", "isotope": "139La", "quadrupole_coupling_size_MHz": 16.5, "highest_NQR_line_MHz": 3.44}, "Ag": {"Vzz_1e21_V_per_m2": -4.64, "asymmetry": 0.0}, "Zn1": {"Vzz_1e21_V_per_m2": -2.59, "asymmetry": 0.0, "isotope": "67Zn", "quadrupole_coupling_size_MHz": 7.63, "highest_NQR_line_MHz": 2.29}, "Zn2": {"Vzz_1e21_V_per_m2": -1.53, "asymmetry": 0.27, "isotope": "67Zn", "quadrupole_coupling_size_MHz": 4.51, "highest_NQR_line_MHz": 1.33}, "Sn1": {"Vzz_1e21_V_per_m2": -15.5, "asymmetry": 0.0}, "Sn2": {"Vzz_1e21_V_per_m2": -16.0, "asymmetry": 0.0}, "Sn3": {"Vzz_1e21_V_per_m2": -5.33, "asymmetry": 0.26}}}, "structure": {"cell": {"a": 4.664, "c": 10.951}, "sites": [["La", "2g", 0, 0.5, 0.2487], ["Ag", "1a", 0, 0, 0], ["Zn", "1b", 0.5, 0.5, 0], ["Zn", "2g", 0, 0.5, 0.6304], ["Sn", "1c", 0.5, 0.5, 0.5], ["Sn", "1d", 0, 0, 0.5], ["Sn", "2g", 0, 0.5, 0.8639]], "relaxed_in": "r²SCAN", "starting_structure": "a calculated one from the Alexandria database"}, "ground_state": {"method": "r²SCAN", "program": "dft", "energy_above_hull_meV_per_atom": 38, "magnetic_order": "none"}, "notes_on_the_results": {"notes": ["At Ag, Zn1, Zn2, Sn1, Sn2 and Sn3, a coarser mesh of k-points may change the gradient by up to a quarter, or by 0.04 × 10²¹ V/m² where it is small."]}, "run_times": {"this_property": ["r²SCAN single point with electric field gradients (10 atoms, 1,620 k-points): 46 s on 16 vCPUs (Intel Xeon).", "r²SCAN single point with electric field gradients (10 atoms, 768 k-points): 33 s on 4 vCPUs (AMD EPYC).", "Together these used 14 vCPU-minutes."]}}